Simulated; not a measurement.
{"formula": "NaGdW2O8", "space_group": "I-4", "property": "magnetic ground state among collinear orders", "method": {"name": "r²SCAN", "program": "dft", "known_error": "On compounds whose moments are Gd's in our tests, it told rightly whether a magnet has a net moment or is an antiferromagnet in 74 of 88, and gave a net moment to 14 of the 68 antiferromagnets. Its competing phases and elements may have used any of our builds. Put on one zero, their energies agreed within 0.13 meV per atom in nine of ten, but about one magnetic run in fifty ended in another state."}, "notes": ["The moments are spins alone, and a site's is that within a sphere whose radius is about 0.4 of its atom's shortest bond.", "The values with spin–orbit coupling rest on a further run, with no atom moved and the spins started along c. All the others leave it out.", "In a wide-gap oxide of Ti, V, Nb, Ta, Mo or W, the gap in r²SCAN is typically 0 to 15% below the measured edge of absorption, by our tests."], "caution": "Some of these results are doubtful; see the notes after them.", "values": {"magnetic_order": "ferromagnetic", "kind_of_order_is_decided_in_this_method": false, "net_moment_μB_per_formula_unit": 7.0, "magnetisation_T": 0.53, "site_moments_μB": {"Gd": 6.9}, "with_spin_orbit": {"sizes_of_spin_moments_μB": {"Gd": 6.87}, "net_spin_moment_μB_per_formula_unit": 6.97}, "without_it_on_the_same_k_points": {"sizes_of_spin_moments_μB": {"Gd": 6.9}, "net_spin_moment_μB_per_formula_unit": 7.0}, "list_of_orders": [{"order": "spins opposed in all of the Gd–Gd pairs at 5.24 Å and half at 6.75 Å", "energy_meV_per_magnetic_atom": -0.1}, {"order": "spins opposed in half of the Gd–Gd pairs at 5.24 Å and half at 6.75 Å", "energy_meV_per_magnetic_atom": 0.0}, {"order": "spins opposed in none of the Gd–Gd pairs at 5.24 Å and all at 6.75 Å", "energy_meV_per_magnetic_atom": 0.0}, {"order": "parallel spins", "energy_meV_per_magnetic_atom": 0}]}, "structure": {"cell": {"a": 5.238, "c": 11.292}, "sites": [["Na", "2a", 0, 0, 0], ["Gd", "2c", 0, 0.5, 0.25], ["W", "2b", 0, 0, 0.5], ["W", "2d", 0, 0.5, 0.75], ["O", "8g", 0.1482, 0.2405, 0.4109], ["O", "8g", 0.1612, 0.7412, 0.8335]], "relaxed_in": "r²SCAN", "starting_structure": "a calculated one, made by putting other elements into a structure from the Materials Project or the Crystallography Open Database and relaxing it with the learned potential PET-OMat"}, "ground_state": {"method": "r²SCAN", "program": "dft", "energy_above_hull_meV_per_atom": 0}, "notes_on_the_results": {"notes": ["By their coarse meshes of k-points, the list's energies can be several meV off.", "The lowest orders that were compared lie within 1 meV per magnetic atom of each other, so in this method the crystal would order only below about 10 K, if at all, unless other pairs of spins couple more strongly.", "The magnetic order is undecided, since the lowest states are too close to rank with confidence. One of them has opposed spins and no net moment, and the values are for another.", "No state is clearly lower than this one, of those found from four collinear starts. The list's distances and energies, per Gd, are from rougher runs with fewer k-points, on the structure relaxed from parallel spins. With the full k-points, and relaxed only where that promised a gain, the best other state lies 0.1 meV per Gd lower. That is so slight that parallel spins are shown by convention."]}}